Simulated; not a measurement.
{"formula": "Pb2(BO3)Br", "space_group": "P321", "property": "lattice thermal conductivity", "of": {"temperature_K": 600}, "method": {"name": "the phonons' Boltzmann equation with three-phonon, four-phonon and isotope scattering, and wave-like tunnelling between branches, on forces from r²SCAN", "program": "The DFT code, phono3py 4.13 and FourPhonon 1.3, with our own scripts for the force constants", "known_error": "In our tests near 300 K, some in PBEsol, crystals that were too anharmonic for this method or had imaginary modes came out at 0.3 to 4 times the measured value."}, "notes": ["The crystal is taken as perfectly ordered, and any mixing of its elements on one kind of site, as in a solid solution, would usually lower the conductivity, and greatly if their masses differ widely.", "Wavevectors q are in the reciprocal axes of the conventional cell.", "The vibrations are calculated without spin–orbit coupling, which can shift them with such heavy atoms.", "The remaining notes are on the crystal's structure and ground state.", "The gap in r²SCAN is typically 20 to 30% too narrow, by our tests.", "With spin–orbit coupling a gap in r²SCAN is usually too narrow, so it needn't be nearer the real one than the gap without."], "caution": "Some of these results are doubtful; see the notes after them.", "values": {"conductivity_W_per_m_K": null}, "structure": {"cell": {"a": 4.99, "c": 6.79}, "sites": [["Pb", "2d", "1/3", "2/3", 0.21], ["B", "1a", 0, 0, 0], ["O", "3e", 0.7238, 0, 0], ["Br", "1b", 0, 0, 0.5]], "relaxed_in": "r²SCAN", "starting_structure": "a calculated one from the Open Quantum Materials Database"}, "ground_state": {"method": "r²SCAN", "program": "dft", "energy_above_hull_meV_per_atom": 0, "magnetic_order": "none"}, "notes_on_the_results": {"notes": ["The conductivity isn't settled, since the calculation gives its phonons a mean width of 11.9% of their frequencies, which is too wide for the method, whose limit is 8%. That width may be the method's error, since the crystal has stiff bonds, with phonons up to 1270 cm⁻¹, and where such bonds swing, as in a molecular ion, this method can overstate four-phonon scattering. Without four-phonon scattering, whose calculated rates are unsure once they are so high, the mean width would be 5.3%. The fitted force constants give no imaginary phonon.", "The solution itself came to 0.52 W/(m K), as a mean over directions. That and the figures below may be far off, and count as no values. In our tests, crystals that were too anharmonic mostly came out at 0.4 to 0.9 times their measured conductivities, but CuI at 4 times. The force constants were fitted to the forces in 178 randomly displaced supercells, with Born charges found by perturbation theory with r²SCAN.", "By direction, the solution came to 0.63 W/(m K) in the plane of a and b, and 0.31 along c.", "The heat capacity is 1.79 MJ/(m³ K). In displacements as large as classical thermal motion's, the cubic forces are 23% of the harmonic ones. The strongest bonds set that figure, which says little of a loosely held atom. Over all the modes, most of which carry little heat, the phonons' widths are on average 11.9% of their frequencies, and would be 5.3% without four-phonon scattering. Four-phonon collisions make 34% of the scattering of those that carry the heat.", "Half of the heat is carried by phonons below 35 cm⁻¹, and nine tenths below 336, in a spectrum that reaches 1270 and whose widest gap runs from 926 to 1214. Half is carried by free paths of over 2.7 nm, in modes that hold 2.5% of the heat capacity. Half is carried by phonons that are faster than 1.5 km/s, and half by those that live longer than 2.1 ps. These medians follow whichever modes still carry the heat, so more scattering can raise them. Those figures are of the mean over directions. In the worst one, half of the heat is carried by modes that hold 0.93% of the heat capacity, and the carriers' velocities have a median component that way of 1.0 km/s, and their lifetimes a median of 2.5 ps. In the best, those are 1.7%, 1.2 km/s and 2.0 ps.", "By frequency, in steps of 50 cm⁻¹ from zero, the shares of the heat are 71, 10, 3, 3, 0, 0, 6 and 4%, with 4% above 400. By branch, counted from the lowest at each wavevector, the first 6 carry 25, 26, 21, 1, 1 and 1%, and the other 15 together 25%.", "These are the 8 modes with the largest shares of the heat on this mesh of 1,521 wavevectors, each with its number of equivalent wavevectors, its frequency, speed and lifetime, and their joint share: branch 3 at q = (1/13, 0, 0), ×6, 19 cm⁻¹, 3.1 km/s, 6.8 ps, 4.3%; branch 1 at q = (1/13, 0, 0), ×6, 4 cm⁻¹, 2.2 km/s, 8.9 ps, 2.7%; branch 2 at q = (1/13, 0, 0), ×6, 12 cm⁻¹, 1.6 km/s, 12 ps, 2.0%; branch 3 at q = (0, 1/13, 1/9), ×6, 22 cm⁻¹, 2.8 km/s, 4.0 ps, 1.8%; branch 3 at q = (1/13, 0, 1/9), ×6, 22 cm⁻¹, 2.8 km/s, 4.0 ps, 1.7%; branch 2 at q = (1/13, 0, 1/9), ×6, 13 cm⁻¹, 1.7 km/s, 11 ps, 1.7%; branch 3 at q = (1/13, 1/13, 1/9), ×12, 34 cm⁻¹, 2.6 km/s, 2.5 ps, 1.5%; branch 1 at q = (1/13, 1/13, 1/9), ×12, 14 cm⁻¹, 1.7 km/s, 4.5 ps, 1.2%. The modes nearest Γ also stand for the longer waves that the mesh misses, so their shares, and those of the lowest frequencies, depend on the mesh. The four-phonon rates are sampled at random, so the lifetime and share of a mode that is scattered mostly that way can be far off.", "It would be 45% higher without four-phonon scattering, 1% higher with one isotope of each element, and the same by relaxation times, which treat every collision as resisting the flow. Tunnelling between modes gives 39% of it, or 0.20 W/(m K), which is left out of the shares of the heat above. Our own correction for the longest sound waves, which phono3py's mesh samples poorly, gives 5% of the conductivity. In grains of 100 nm, whose walls scatter every phonon, it is 0.51 W/(m K), or 98% as much. That includes 0.20 W/(m K) of tunnelling, which was calculated again with the walls' scattering added to the modes' widths. Of the heat in those grains, tunnelling aside, half is carried below 36 cm⁻¹ and nine tenths below 336, and the lowest three branches carry 70%. With tunnelling, the conductivity within such a grain is 0.61 W/(m K) along a, 0.61 along b and 0.30 along c. Tunnelling isn't calculated again for the mean values without four-phonon scattering and with one isotope of each element, but is held at 0.20 W/(m K).", "By the fitted force constants, the lowest optical mode at Γ is 61 cm⁻¹, moving the atoms mostly perpendicular to c, with 73% of its kinetic energy on Br and 18% on Pb; and the lowest mode of the waves that double the cell, at A, is 23 cm⁻¹, moving the atoms mostly perpendicular to c, with 85% of its kinetic energy on Pb and 12% on O. Under 40 cm⁻¹ the fit can be off by tens of cm⁻¹, and can hide a weak instability. A mode can be low because its atoms are heavy, so these shares needn't show which atom is held most loosely.", "At 600 K its phonons are strongly damped. Heat then also shifts their frequencies, which is left out, and can change the value by a third or more. The widths and the four-phonon share may be too high, and the conductivity too low, since the crystal has stiff bonds, with phonons up to 1270 cm⁻¹, and where such bonds swing, as in a molecular ion, this method can overstate four-phonon scattering.", "A separate calculation of its harmonic spectrum, by frozen waves, found no imaginary mode at its own wavevectors."]}, "run_times": {"this_property": ["Drawing of randomly displaced supercells: 2 s on 4 vCPUs (AMD EPYC).", "r²SCAN single point, 182 runs: from 8 s (21 atoms, 2×2×2 k-mesh) to 26 s (35 atoms, 2×2×2 k-mesh) on 4 vCPUs (AMD EPYC), summing to 46 min.", "r²SCAN DFPT permittivity and Born charges with their ground state (7 atoms, 100 k-points, further k-points of its own for the field's response): 19 s on 4 vCPUs (AMD EPYC).", "phono3py and FourPhonon, phonon Boltzmann transport with three-phonon scattering and randomly sampled four-phonon processes, after a fit of force constants to given forces (7 atoms, 1,521 three-phonon q-points): 5.6 min on 16 vCPUs (Intel Xeon).", "Together these used 4.6 vCPU-hours."]}}